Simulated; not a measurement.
{"formula": "Mo2Co", "space_group": "I4/mcm", "property": "electric field gradients and quadrupole couplings", "method": {"name": "r²SCAN", "program": "dft", "known_error": "In our tests on 74 crystals, none a known magnet or with a U, 83 quadrupole couplings lay typically 10% from the measured ones, but small ones can be far off, and in four salts with nearly degenerate d orbitals Fe's Mössbauer splittings were mostly 1.6 to 3 times too large."}, "notes": ["The gradients are for atoms at rest. Vzz is the tensor's principal value of largest size. A coupling is the size of eQVzz/h, for the isotope's tabulated quadrupole moment Q (Stone, IAEA, INDC(NDS)-0833, 2021).", "The gradients are those of the magnetic state, whose order, uneven filling of the orbitals or slight distortion can give a site a gradient or an asymmetry that the structure's symmetry forbids. Where it makes a site's atoms differ, the largest is given. An NQR line leaves out the hyperfine field of that order, which would split it.", "The remaining notes are on the crystal's structure and ground state.", "r²SCAN puts the magnetic metals Cr, Fe and Co too low in energy beside many of their compounds, so one that has been made can seem unstable, most of all where that element is among its competing phases."], "caution": "Some of these results are doubtful; see the notes after them.", "structure": {"cell": {"a": 5.901, "c": 4.789}, "sites": [["Mo", "8h", 0.1567, 0.6567, 0], ["Co", "4a", 0, 0, 0.25]], "relaxed_in": "r²SCAN", "starting_structure": "a calculated one from the Alexandria database"}, "values": {"sites": {"Mo": {"Vzz_1e21_V_per_m2": -2.66, "asymmetry": 0.84, "isotope": "95Mo", "quadrupole_coupling_size_MHz": 1.41, "highest_NQR_line_MHz": 0.384}, "Co": {"Vzz_1e21_V_per_m2": 1.02, "asymmetry": 0.0, "Vzz_axis": "along c (towards a neighbouring Co)", "isotope": "59Co", "quadrupole_coupling_size_MHz": 10.3, "highest_NQR_line_MHz": 2.21}}}, "ground_state": {"method": "r²SCAN", "program": "dft", "energy_above_hull_meV_per_atom": 126, "magnetic_order": "antiferromagnetic"}, "notes_on_the_results": {"notes": ["By Löwdin's projections, Co's d orbitals hold 7.76 electrons, and dxy + dx²−y² − (dxz + dyz)/2 − dz² is +0.10, with z along the axis of Vzz. These counts move charge from anions to cations, so they compare only between sites with like neighbours, and to about 0.03 electron. A positive imbalance makes Vzz more positive, but uneven p orbitals, which aren't counted, often outweigh it.", "At Mo, a coarser mesh of k-points may change the gradient by up to a quarter, or by 0.04 × 10²¹ V/m² where it is small.", "Where the asymmetry is near 1, Vzz's sign and axis say little.", "The remaining notes are on the crystal's structure and ground state.", "DFT often gives a metal weak moments that the real one lacks, so this one's may not be real."]}, "run_times": {"this_property": ["r²SCAN single point with electric field gradients, 2 runs (12 atoms, spin-polarised): 37 s (504 k-points) and 61 s (1,134 k-points) on 16 vCPUs (AMD EPYC).", "r²SCAN single point (12 atoms, 648 k-points, spin-polarised): 43 s on 16 vCPUs (AMD EPYC).", "Together these used 38 vCPU-minutes."]}}